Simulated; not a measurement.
{"formula": "Tl2SrPuS4", "space_group": "P2/m", "property": "Bader charges", "method": {"name": "r²SCAN+rVV10, with Bader's analysis of the density", "program": "our DFT code", "known_error": "In our tests on over 100 crystals, our DFT code's and VASP's mean charges of an element differed by 0.01 e in the median, and by about 0.3 e at most, in perchlorates, where our DFT code's match a calculation with all the electrons."}, "notes": ["A Bader charge is not an oxidation state: in a salt it's usually smaller, and in an alloy it also counts how the atoms share the space.", "Our own script averages the atoms' charges, and gives any maximum of the density on a bond between two like atoms of a non-metal or metalloid to those atoms.", "The values leave out spin–orbit coupling.", "The remaining notes are on the crystal's structure and ground state.", "A partly filled 5f shell has several states in r²SCAN, and a calculation can end in one that is up to 0.1 eV per atom above the lowest, with another gap and another ranking of the magnetic orders.", "r²SCAN puts the filled 5f levels of plutonium too high and the empty ones too low, so the real gap may be much wider than r²SCAN's.", "r²SCAN+rVV10 can choose the wrong magnetic order, or give one to a crystal that really has none."], "caution": "The crystal's structure or ground state is in some doubt; see the notes after the results.", "values": {"mean_charges_e": {"Tl": 0.6, "Sr": 1.51, "Pu": 1.94, "S": -1.17}, "mean_basin_volumes_Å3": {"Tl": 30.7, "Sr": 18.4, "Pu": 19.3, "S": 30.0}}, "structure": {"cell": {"a": 7.191, "b": 4.154, "c": 7.72, "beta": 108.13}, "sites": [["Tl", "1a", 0, 0, 0], ["Tl", "1e", 0.5, 0.5, 0], ["Sr", "1f", 0, 0.5, 0.5], ["Pu", "1g", 0.5, 0, 0.5], ["S", "2m", 0.2661, 0, 0.7076], ["S", "2n", 0.2868, 0.5, 0.2973]], "relaxed_in": "r²SCAN+rVV10", "starting_structure": "a calculated one from the Alexandria database"}, "ground_state": {"method": "r²SCAN+rVV10", "program": "our DFT code", "energy_above_hull_meV_per_atom": 37, "magnetic_order": "antiferromagnetic"}, "notes_on_the_results": {"notes": ["The remaining notes are on the crystal's structure and ground state.", "The ground state's moments on plutonium are the spins alone, without the orbital moments that spin–orbit coupling brings. The real moments on plutonium, and their order, may be quite different, or they may vanish."]}, "run_times": {"this_property": ["Our DFT code, r²SCAN+rVV10 single point with Bader charges (16 atoms, 192 k-points, spin-polarised): 75 s on 16 vCPUs (Intel Xeon)."]}}